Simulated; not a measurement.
{"formula": "InAlO3", "space_group": "Pnma", "property": "band gap under pressure", "method": {"name": "r²SCAN, from cells of slightly less and more volume with the shape and atoms relaxed, at 0 K", "program": "dft", "known_error": "In our tests of r²SCAN on nine mostly stiff crystals without moments, the gap's dE/d ln V was on average 1.0 eV from the measured one and its dE/dP 7 meV per GPa, though a soft crystal's error per GPa can be many times that."}, "notes": ["The remaining notes are on the crystal's structure and ground state.", "The gap in r²SCAN is typically 20 to 30% too narrow, by our tests."], "caution": "The crystal's structure or ground state is in some doubt; see the notes after the results.", "structure": {"cell": {"a": 5.243, "b": 7.387, "c": 5.054}, "sites": [["In", "4c", 0.0562, 0.25, 0.4817], ["Al", "4a", 0, 0, 0], ["O", "4c", 0.4557, 0.25, 0.6113], ["O", "8d", 0.2006, 0.5587, 0.6973]], "relaxed_in": "r²SCAN", "starting_structure": "a calculated one from the Open Quantum Materials Database"}, "values": {"gap_slope_with_pressure_meV_per_GPa": 36.1, "gap_slope_with_log_volume_eV": -7.87, "least_direct_gap_slope_with_log_volume_eV": -7.9, "hydrostatic_bulk_modulus_GPa": 218}, "ground_state": {"method": "r²SCAN", "program": "dft", "energy_above_hull_meV_per_atom": 47, "band_gap_eV": 3.21, "magnetic_order": "none"}, "notes_on_the_results": {"notes": ["With 2% less and more volume (steps of 0.02 in ln V), and the shape and atoms relaxed, the pressure changes by +4.56 and −4.16 GPa, which is a bulk modulus of 218 GPa. Each 1% of volume changes a by 0.27%, b by 0.46% and c by 0.27%.", "The r²SCAN gap changes by +159 meV when squeezed and by −156 meV when stretched, so dE/d ln V is −7.87 eV and dE/dP is 36.1 meV per GPa.", "The least direct gap changes by +159 meV when squeezed and by −156 meV when stretched, so its dE/d ln V is −7.90 eV and its dE/dP is 36.2 meV per GPa.", "The remaining notes are on the crystal's structure and ground state.", "Another structure of this formula, one from the Materials Project in space group P6_3/mmc, lies 15 meV per atom below the crystal."]}, "run_times": {"this_property": ["r²SCAN relaxation in a fixed cell, 6 runs (20 atoms, 200 k-points): from 11 s (2 steps) to 27 s (4 steps) on 16 vCPUs, summing to 89 s.", "r²SCAN single point with band energies, 2 runs (20 atoms, bands at 43 k-points): 14 s (75 k-points) and 19 s (72 k-points) on 4 vCPUs (AMD EPYC).", "r²SCAN single point with band energies (20 atoms, 75 k-points, bands at 43 k-points): 6 s on 16 vCPUs (AMD EPYC).", "Together these used 28 vCPU-minutes."]}}